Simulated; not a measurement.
{"formula": "BaFeN2", "space_group": "Cmce", "property": "effective masses", "method": {"name": "r²SCAN without spin–orbit coupling or phonons, as the bare bands' conductivity masses, averaged over each edge's carriers at 300 K", "program": "The DFT code and BoltzTraP2 26.3.1", "known_error": "We have no test on magnets, whose masses depend strongly on the functional."}, "notes": ["A carrier's mass is the harmonic mean over directions.", "The distance to the next band is the least at one k-point, among the states within 0.1 eV of the edge.", "The moments are held in their order, which a real crystal may have lost at 300 K. Another order, even of nearly the same energy, can halve or double a heavy mass.", "Coordinates of k are in the reciprocal axes of the conventional cell.", "The remaining notes are on the crystal's structure and ground state.", "r²SCAN can choose the wrong magnetic order, or give one to a crystal that really has none."], "caution": "Some of these results are doubtful; see the notes after them.", "values": {"electron_mass_mₑ": 2.6, "electron_masses_by_direction_mₑ": {"along a": 1.7, "along c": 2.5, "along b": 5.5}, "electron_density_of_states_mass_mₑ": 4.4, "effective_density_of_conduction_states_at_300_K_per_cm3": 2.3e+20, "conduction_bottom_at": "zone-boundary point k = (0, 1, 0)", "distance_to_the_next_conduction_band_of_its_spin_eV": 0.06, "hole_mass_mₑ": 2.5, "hole_masses_by_direction_mₑ": {"along a": 1.1, "along c": 6.8, "along b": 12}, "hole_density_of_states_mass_mₑ": 6.6, "effective_density_of_valence_states_at_300_K_per_cm3": 4.2e+20, "valence_top_at": "near k = (0.57, 0, 0)", "distance_to_the_next_valence_band_of_its_spin_eV": 0.04}, "structure": {"cell": {"a": 5.784, "b": 11.34, "c": 7.709}, "sites": [["Ba", "8f", 0, 0.1609, 0.0619], ["Fe", "8f", 0, 0.0508, 0.6353], ["N", "8e", 0.25, 0.4002, 0.25], ["N", "8f", 0, 0.1092, 0.4111]], "relaxed_in": "r²SCAN", "starting_structure": "a calculated one, made by putting other elements into a structure from the Materials Project or the Crystallography Open Database and relaxing it with the learned potential PET-OMat"}, "ground_state": {"method": "r²SCAN", "program": "dft", "energy_above_hull_meV_per_atom": 0, "magnetic_order": "antiferromagnetic"}, "notes_on_the_results": {"notes": ["The gap of these bands, 0.49 eV, is well under HSE06's, 1.45, but HSE06 can overstate the gaps of such compounds, so either may be the nearer.", "The real crystal may be a metal, without these band edges.", "The remaining notes are on the crystal's structure and ground state.", "Learned potentials relaxed some other structures of this formula and put them higher, and DFT didn't calculate them, so one may still be lower.", "In its magnetic order, a distortion shifts atoms by up to 0.06 Å, which is averaged out in the structure that is given.", "Without a U, the gap in r²SCAN of a compound with moments on an open d shell can be several times too narrow."]}, "run_times": {"this_property": ["r²SCAN single point with band energies, 6 runs (16 atoms, 160 k-points, spin-polarised): from 19 s (bands at 1 k-point) to 90 s (bands at 320 k-points) on 16 vCPUs (AMD EPYC), summing to 5.6 min.", "BoltzTraP2, band interpolation and Boltzmann transport (16 atoms, 12 bands, 589 irreducible k-points): 12 s on 4 vCPUs (AMD EPYC).", "Together these used 91 vCPU-minutes."]}}